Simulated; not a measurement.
{"material": "amorphous Be₀.₆Ge₀.₄O₁.₂N₀.₁₃ on InAs", "family": "amorphous insulators on silicon, germanium and other cubic channels", "design": {"channel": "InAs", "host": "Be", "guest": "Ge", "share": 0.4, "nitrogen": 0.1}, "what": "one periodic stack of amorphous Be₀.₆Ge₀.₄O₁.₂N₀.₁₃ and InAs(001), with two interfaces", "formula": "Be51In48As40Ge34N12O113", "method": "A stack is periodic, with two abrupt interfaces on InAs(001), and has no native oxide, interlayer, hydrogen or fixed charge. Both of the channel's faces end in In. The insulator has just enough extra anions to take the electrons of the faces' cut bonds. The insulator was melted and quenched between the faces by the learned potential PET-MAD, with every mass set to 25 u, under restraints that keep the channel whole, its back bonds free of anions, the anions apart and the film unpolarised. Then r²SCAN relaxed it for up to about eight steps at one k-point, with the channel's inner planes held, and lined up the two sides by the potentials at their atoms. The insulator's edges are medians over 6 cells of the glass alone, which PET-MAD quenched and r²SCAN relaxed. They are from PBE0 with 1/ε∞ of exact exchange, in one snapshot of PET-MAD's zero-point and 300 K vibrations. The channel's edges are HSE06's at r²SCAN's lattice, with the valence edge raised as spin–orbit coupling raises r²SCAN's. The code is our DFT code, but for the channel's lattice and spin–orbit shift and the glass's ε∞, which are VASP's.", "check_against_measurements": {"summary": "This method failed its check, against internal photoemission from one group on 12 channels and photoemission from seven groups on silicon. Between channels, a change in the insulator's conduction edge over the channel's valence edge was 0.68 eV off (root mean square), where 0.5 was allowed and predicting no change gives 0.70. A change of insulator was 0.69 eV off for electrons, against 0.64, and 0.87 for holes, against 0.92. Without silica, both were about twice as far off as predicting no change. Against internal photoemission, the conduction edges of insulators other than silica lay 0.5 eV too low on silicon, on average, and 0.5 eV too high on germanium. Barriers for holes were 0.7 eV too high on average, and Al₂O₃'s and HfO₂'s on silicon 0.9 to 2.3 eV too high. Nine of the alloy channels weren't compared, SiGe among them. The channel's gap, which the barrier for electrons subtracts, is unchecked, as are the density, the permittivity and the bonds.", "properties": {}}, "caveats": ["The potential feels no long-range field, and it sets where the ions near the interface end up, and so the interface's dipole. Melting eight pairs again in r²SCAN moved their mean barriers by up to 0.7 eV, and the standard errors leave that out.", "A stack has a gap if r²SCAN gives it over 0.3 eV at its one k-point. The others are averaged in, and the mean is unsound if they are the majority.", "By our own rule, a cell is partly crystallised if its cations' strongest Bragg peak is over half a perfect crystal's. Glassy ones have 0.15 to 0.4 of it, and some lie between.", "The hybrid's gaps of these glasses can miss those of real films by about 2 eV either way. Silica's is 9.9 eV against a measured 8.9 (Afanas'ev and Stesmans, 2000)."], "this_stack": {"electron_barrier_ev": 2.745, "hole_barrier_ev": 2.956, "r2scan_gap_at_one_k_point_ev": 1.025}, "mean_of_all_stacks": {"electron_barrier_ev": 2.622, "hole_barrier_ev": 3.079, "percent_with_a_gap": 80.0}, "partly_crystallised": false, "strongest_bragg_peak_of_the_cations": 0.103, "mean_atom_of_the_channel_faces": {"bonds_to_insulator_anions": 2.312, "bonds_to_insulator_cations": 0.312, "bonds_along_the_face": 0.0, "share_with_under_four_bonds": 0.062}, "largest_force_left_ev_angstrom": 0.098, "quench_ps": 15.0, "structure_from_learned_potential": {"lattice_angstrom": [[12.219, 0.0, 0.0], [0.0, 12.219, 0.0], [0.0, 0.0, 33.288]], "sites_fractional": [["In", 0.9669, 0.9531, 0.4529], ["In", 0.2373, 0.2468, 0.4621], ["In", 0.0217, 0.5562, 0.4708], ["In", 0.296, 0.757, 0.4619], ["In", 0.4795, 0.0037, 0.4545], ["In", 0.7068, 0.2026, 0.4673], ["In", 0.5451, 0.5331, 0.448], ["In", 0.7449, 0.7365, 0.4419], ["As", 0.116, 0.3891, 0.423], ["As", 0.3662, 0.138, 0.4111], ["As", 0.1357, 0.8679, 0.4156], ["As", 0.3854, 0.6258, 0.4093], ["As", 0.6348, 0.3597, 0.4131], ["As", 0.8646, 0.1195, 0.4172], ["As", 0.615, 0.881, 0.4098], ["As", 0.8931, 0.6164, 0.4082], ["In", 0.9977, 0.2543, 0.3711], ["In", 0.2456, 0.9992, 0.3676], ["In", 0.0088, 0.7553, 0.3662], ["In", 0.2457, 0.4962, 0.3693], ["In", 0.5019, 0.2534, 0.3659], ["In", 0.7489, 0.0019, 0.366], ["In", 0.5006, 0.7526, 0.3635], ["In", 0.7548, 0.4922, 0.3673], ["As", 0.125, 0.125, 0.3212], ["As", 0.375, 0.375, 0.3212], ["As", 0.125, 0.625, 0.3212], ["As", 0.375, 0.875, 0.3212], ["As", 0.625, 0.125, 0.3212], ["As", 0.875, 0.375, 0.3212], ["As", 0.625, 0.625, 0.3212], ["As", 0.875, 0.875, 0.3212], ["In", 0.0, 0.0, 0.2753], ["In", 0.25, 0.25, 0.2753], ["In", 0.0, 0.5, 0.2753], ["In", 0.25, 0.75, 0.2753], ["In", 0.5, 0.0, 0.2753], ["In", 0.75, 0.25, 0.2753], ["In", 0.5, 0.5, 0.2753], ["In", 0.75, 0.75, 0.2753], ["As", 0.125, 0.375, 0.2294], ["As", 0.375, 0.125, 0.2294], ["As", 0.125, 0.875, 0.2294], ["As", 0.375, 0.625, 0.2294], ["As", 0.625, 0.375, 0.2294], ["As", 0.875, 0.125, 0.2294], ["As", 0.625, 0.875, 0.2294], ["As", 0.875, 0.625, 0.2294], ["In", 0.0, 0.25, 0.1835], ["In", 0.25, 0.0, 0.1835], ["In", 0.0, 0.75, 0.1835], ["In", 0.25, 0.5, 0.1835], ["In", 0.5, 0.25, 0.1835], ["In", 0.75, 0.0, 0.1835], ["In", 0.5, 0.75, 0.1835], ["In", 0.75, 0.5, 0.1835], ["As", 0.125, 0.125, 0.1376], ["As", 0.375, 0.375, 0.1376], ["As", 0.125, 0.625, 0.1376], ["As", 0.375, 0.875, 0.1376], ["As", 0.625, 0.125, 0.1376], ["As", 0.875, 0.375, 0.1376], ["As", 0.625, 0.625, 0.1376], ["As", 0.875, 0.875, 0.1376], ["In", 0.9898, 0.0094, 0.0926], ["In", 0.2478, 0.2594, 0.0895], ["In", 0.0019, 0.4955, 0.0926], ["In", 0.2411, 0.7575, 0.0945], ["In", 0.4935, 0.0109, 0.0928], ["In", 0.7528, 0.2504, 0.0892], ["In", 0.4989, 0.4974, 0.0905], ["In", 0.7584, 0.7456, 0.0947], ["As", 0.1254, 0.3899, 0.0425], ["As", 0.3805, 0.1372, 0.0448], ["As", 0.1278, 0.8912, 0.0484], ["As", 0.3566, 0.626, 0.0492], ["As", 0.6306, 0.3839, 0.0415], ["As", 0.8644, 0.1147, 0.0421], ["As", 0.6366, 0.8839, 0.056], ["As", 0.8742, 0.6215, 0.0459], ["In", 0.0251, 0.2215, 0.0088], ["In", 0.2641, 0.9992, 0.9994], ["In", 0.0238, 0.7383, 0.0112], ["In", 0.2369, 0.5363, 0.9903], ["In", 0.5228, 0.2384, 0.996], ["In", 0.7155, 0.9852, 0.9939], ["In", 0.494, 0.7663, 0.0209], ["In", 0.725, 0.5355, 0.9955], ["Ge", 0.2598, 0.4283, 0.5961], ["O", 0.3048, 0.9296, 0.5616], ["Be", 0.9498, 0.1308, 0.6787], ["O", 0.0003, 0.5479, 0.647], ["O", 0.7775, 0.2409, 0.7579], ["Be", 0.085, 0.1635, 0.7868], ["O", 0.1133, 0.9034, 0.5892], ["O", 0.5923, 0.1227, 0.7656], ["Ge", 0.7956, 0.9472, 0.6488], ["O", 0.0909, 0.7679, 0.752], ["Ge", 0.1928, 0.3525, 0.7881], ["O", 0.197, 0.1574, 0.9045], ["O", 0.611, 0.8818, 0.9519], ["O", 0.0174, 0.23, 0.9463], ["O", 0.4902, 0.2472, 0.6424], ["Be", 0.4019, 0.7664, 0.6268], ["O", 0.61, 0.47, 0.6308], ["Be", 0.4413, 0.8344, 0.7431], ["O", 0.4674, 0.311, 0.9437], ["O", 0.4338, 0.7163, 0.5843], ["O", 0.894, 0.1766, 0.6355], ["N", 0.3694, 0.4228, 0.6385], ["Be", 0.2277, 0.8409, 0.5804], ["O", 0.9117, 0.391, 0.8369], ["Be", 0.3104, 0.9625, 0.7382], ["N", 0.7816, 0.6055, 0.691], ["O", 0.1599, 0.1279, 0.9853], ["Be", 0.0458, 0.7369, 0.7079], ["O", 0.6158, 0.0559, 0.4962], ["O", 0.2695, 0.719, 0.8048], ["N", 0.1165, 0.4669, 0.7711], ["O", 0.7298, 0.2051, 0.8339], ["Be", 0.1219, 0.0294, 0.5953], ["O", 0.6498, 0.1366, 0.975], ["Be", 0.1339, 0.1747, 0.9437], ["O", 0.8821, 0.4042, 0.7529], ["Be", 0.3734, 0.282, 0.665], ["Be", 0.1207, 0.5139, 0.6499], ["Ge", 0.7217, 0.1373, 0.7876], ["Be", 0.6543, 0.944, 0.5233], ["O", 0.9575, 0.2212, 0.713], ["Ge", 0.5104, 0.3774, 0.6212], ["O", 0.6383, 0.7185, 0.8242], ["O", 0.6965, 0.4878, 0.5583], ["Be", 0.7096, 0.8716, 0.9183], ["O", 0.9008, 0.9735, 0.8746], ["Be", 0.942, 0.27, 0.8326], ["Be", 0.3473, 0.9686, 0.522], ["O", 0.8077, 0.9317, 0.946], ["O", 0.5066, 0.4215, 0.4905], ["Be", 0.8137, 0.8824, 0.784], ["O", 0.9049, 0.3674, 0.5811], ["Be", 0.9208, 0.9229, 0.7183], ["O", 0.9304, 0.9151, 0.7638], ["Be", 0.7719, 0.6388, 0.9083], ["O", 0.6095, 0.1526, 0.8987], ["O", 0.9278, 0.6114, 0.8008], ["Be", 0.3585, 0.1824, 0.5389], ["Ge", 0.2992, 0.1795, 0.7362], ["O", 0.9656, 0.717, 0.8725], ["Be", 0.5295, 0.0628, 0.5355], ["Ge", 0.4794, 0.0633, 0.7871], ["Ge", 0.9725, 0.5005, 0.7749], ["O", 0.3644, 0.1986, 0.5834], ["O", 0.6365, 0.589, 0.7586], ["Ge", 0.2248, 0.799, 0.7652], ["Ge", 0.533, 0.6432, 0.8482], ["O", 0.1144, 0.7265, 0.6675], ["Be", 0.6597, 0.5463, 0.5991], ["O", 0.4923, 0.0306, 0.8378], ["N", 0.3388, 0.382, 0.7908], ["O", 0.1368, 0.0932, 0.8224], ["O", 0.3968, 0.5359, 0.9511], ["N", 0.7322, 0.825, 0.6696], ["O", 0.57, 0.599, 0.8978], ["Be", 0.697, 0.1493, 0.5853], ["O", 0.6778, 0.0138, 0.6261], ["O", 0.5733, 0.1237, 0.5741], ["O", 0.2886, 0.9235, 0.8496], ["O", 0.8234, 0.1402, 0.922], ["O", 0.7652, 0.0066, 0.8], ["O", 0.7487, 0.7866, 0.7555], ["O", 0.9701, 0.2685, 0.5088], ["Be", 0.1352, 0.6654, 0.5266], ["Be", 0.3201, 0.9772, 0.6077], ["O", 0.5229, 0.8331, 0.635], ["Be", 0.7684, 0.3662, 0.7696], ["O", 0.7043, 0.372, 0.8859], ["Ge", 0.9853, 0.8552, 0.8701], ["O", 0.1902, 0.3086, 0.5907], ["Ge", 0.424, 0.409, 0.8354], ["O", 0.7078, 0.2785, 0.6002], ["Ge", 0.868, 0.3483, 0.5309], ["Ge", 0.5028, 0.6309, 0.942], ["Be", 0.605, 0.4845, 0.7868], ["Be", 0.945, 0.6828, 0.5516], ["Ge", 0.3646, 0.4003, 0.9305], ["O", 0.4321, 0.9245, 0.9956], ["Be", 0.6483, 0.7157, 0.7754], ["Be", 0.2342, 0.7557, 0.6547], ["O", 0.8612, 0.4712, 0.5024], ["O", 0.5828, 0.6399, 0.9856], ["O", 0.2252, 0.7212, 0.8902], ["O", 0.9697, 0.7173, 0.6017], ["O", 0.2661, 0.8974, 0.948], ["O", 0.2909, 0.8427, 0.6265], ["Be", 0.5798, 0.0284, 0.8801], ["O", 0.438, 0.027, 0.6201], ["Ge", 0.6292, 0.2617, 0.8653], ["Ge", 0.6342, 0.737, 0.6447], ["O", 0.334, 0.6725, 0.6565], ["Ge", 0.3017, 0.7771, 0.8518], ["Be", 0.8373, 0.0205, 0.5357], ["O", 0.2166, 0.7173, 0.5586], ["Be", 0.2083, 0.1064, 0.665], ["Ge", 0.9776, 0.8573, 0.5881], ["O", 0.2227, 0.0649, 0.6182], ["O", 0.5246, 0.3568, 0.5666], ["O", 0.073, 0.8781, 0.8257], ["Be", 0.257, 0.2065, 0.6101], ["Be", 0.1203, 0.511, 0.7263], ["O", 0.6712, 0.6683, 0.6023], ["N", 0.9002, 0.9603, 0.6112], ["O", 0.9829, 0.2073, 0.8709], ["O", 0.2896, 0.0585, 0.7079], ["Ge", 0.8923, 0.5205, 0.6822], ["Be", 0.8454, 0.0145, 0.9148], ["Ge", 0.555, 0.9548, 0.604], ["Be", 0.786, 0.9557, 0.8467], ["O", 0.7951, 0.5711, 0.9446], ["O", 0.3186, 0.8206, 0.7256], ["O", 0.9435, 0.0391, 0.5086], ["O", 0.035, 0.1115, 0.5764], ["O", 0.4611, 0.9782, 0.904], ["Ge", 0.4687, 0.8919, 0.9457], ["Ge", 0.1757, 0.7981, 0.9314], ["O", 0.8689, 0.0119, 0.6904], ["Be", 0.9062, 0.6409, 0.8445], ["O", 0.7318, 0.2975, 0.5216], ["O", 0.0869, 0.1098, 0.6806], ["O", 0.1599, 0.3119, 0.8374], ["Be", 0.7, 0.1493, 0.9327], ["Be", 0.0311, 0.6703, 0.6368], ["O", 0.563, 0.3869, 0.7591], ["O", 0.3658, 0.1473, 0.7818], ["Be", 0.0211, 0.8507, 0.7828], ["Be", 0.9329, 0.2004, 0.9148], ["O", 0.0008, 0.565, 0.7219], ["Be", 0.4671, 0.1525, 0.6058], ["N", 0.5471, 0.9095, 0.5508], ["Ge", 0.5313, 0.6193, 0.7248], ["O", 0.8234, 0.6828, 0.5341], ["O", 0.9358, 0.8002, 0.7012], ["Be", 0.1772, 0.9679, 0.8203], ["O", 0.4262, 0.752, 0.9441], ["Be", 0.9083, 0.2619, 0.7519], ["Ge", 0.3428, 0.6449, 0.552], ["O", 0.9747, 0.2206, 0.7916], ["O", 0.4363, 0.9534, 0.7567], ["O", 0.0624, 0.8752, 0.9155], ["Be", 0.6618, 0.3555, 0.5594], ["O", 0.8051, 0.5798, 0.8654], ["O", 0.5225, 0.7477, 0.7513], ["O", 0.2186, 0.942, 0.7745], ["O", 0.3824, 0.2885, 0.7148], ["N", 0.5069, 0.5236, 0.8203], ["Ge", 0.0335, 0.145, 0.5246], ["N", 0.4124, 0.529, 0.7204], ["O", 0.1833, 0.5378, 0.6127], ["O", 0.4401, 0.752, 0.858], ["O", 0.1757, 0.6514, 0.4835], ["O", 0.7334, 0.7565, 0.8981], ["O", 0.142, 0.6913, 0.968], ["O", 0.4102, 0.0812, 0.5185], ["Ge", 0.7859, 0.4444, 0.8506], ["N", 0.1657, 0.2286, 0.7522], ["Be", 0.909, 0.0942, 0.5971], ["O", 0.1946, 0.502, 0.6888], ["O", 0.8093, 0.1136, 0.5651], ["Ge", 0.8013, 0.7405, 0.7078], ["Be", 0.0782, 0.2, 0.7126], ["Ge", 0.4282, 0.3978, 0.7475], ["O", 0.0285, 0.6031, 0.5318], ["O", 0.4145, 0.7122, 0.5127], ["O", 0.6859, 0.9572, 0.8786], ["Be", 0.8483, 0.8149, 0.5163], ["O", 0.5529, 0.6536, 0.6753], ["O", 0.9654, 0.817, 0.5377], ["O", 0.2675, 0.2216, 0.6582], ["O", 0.5043, 0.289, 0.8432], ["Ge", 0.3352, 0.5367, 0.6737], ["O", 0.3375, 0.2876, 0.5131], ["Be", 0.3984, 0.9792, 0.8638], ["Ge", 0.126, 0.1902, 0.8625], ["O", 0.2395, 0.396, 0.9554], ["O", 0.8475, 0.3908, 0.6647], ["Ge", 0.8385, 0.3061, 0.6229], ["Ge", 0.75, 0.5688, 0.5172], ["Be", 0.4759, 0.7923, 0.5468], ["O", 0.3572, 0.9081, 0.4811], ["O", 0.3467, 0.4251, 0.8792], ["O", 0.1587, 0.1371, 0.5011], ["O", 0.7155, 0.4321, 0.8045], ["N", 0.6638, 0.6215, 0.479], ["Ge", 0.422, 0.397, 0.5288], ["N", 0.3328, 0.4959, 0.5532], ["O", 0.7714, 0.9163, 0.5287], ["Be", 0.728, 0.7727, 0.8522], ["O", 0.8166, 0.8352, 0.8284], ["O", 0.8684, 0.8241, 0.4693]]}, "structure_after_r2scan": {"lattice_angstrom": [[12.219, 0.0, 0.0], [0.0, 12.219, 0.0], [0.0, 0.0, 33.288]], "sites_fractional": [["In", 0.9625, 0.9507, 0.4528], ["In", 0.2306, 0.2425, 0.4619], ["In", 0.0143, 0.5534, 0.4706], ["In", 0.2904, 0.7517, 0.4619], ["In", 0.4723, 0.0017, 0.4549], ["In", 0.7023, 0.1969, 0.4677], ["In", 0.5409, 0.5287, 0.4474], ["In", 0.7415, 0.7329, 0.4416], ["As", 0.1119, 0.3871, 0.4229], ["As", 0.3626, 0.1372, 0.411], ["As", 0.133, 0.8669, 0.4163], ["As", 0.3816, 0.6226, 0.4092], ["As", 0.6335, 0.3557, 0.4133], ["As", 0.861, 0.1173, 0.4173], ["As", 0.6107, 0.8788, 0.4111], ["As", 0.8904, 0.6128, 0.4076], ["In", 0.9955, 0.2518, 0.3716], ["In", 0.2438, 0.9969, 0.3679], ["In", 0.0072, 0.7541, 0.3668], ["In", 0.2434, 0.4933, 0.3694], ["In", 0.4999, 0.2517, 0.3661], ["In", 0.7454, 0.9985, 0.3666], ["In", 0.4982, 0.7504, 0.3641], ["In", 0.7516, 0.4896, 0.3674], ["As", 0.125, 0.125, 0.3212], ["As", 0.375, 0.375, 0.3212], ["As", 0.125, 0.625, 0.3212], ["As", 0.375, 0.875, 0.3212], ["As", 0.625, 0.125, 0.3212], ["As", 0.875, 0.375, 0.3212], ["As", 0.625, 0.625, 0.3212], ["As", 0.875, 0.875, 0.3212], ["In", 0.0, 0.0, 0.2753], ["In", 0.25, 0.25, 0.2753], ["In", 0.0, 0.5, 0.2753], ["In", 0.25, 0.75, 0.2753], ["In", 0.5, 0.0, 0.2753], ["In", 0.75, 0.25, 0.2753], ["In", 0.5, 0.5, 0.2753], ["In", 0.75, 0.75, 0.2753], ["As", 0.125, 0.375, 0.2294], ["As", 0.375, 0.125, 0.2294], ["As", 0.125, 0.875, 0.2294], ["As", 0.375, 0.625, 0.2294], ["As", 0.625, 0.375, 0.2294], ["As", 0.875, 0.125, 0.2294], ["As", 0.625, 0.875, 0.2294], ["As", 0.875, 0.625, 0.2294], ["In", 0.0, 0.25, 0.1835], ["In", 0.25, 0.0, 0.1835], ["In", 0.0, 0.75, 0.1835], ["In", 0.25, 0.5, 0.1835], ["In", 0.5, 0.25, 0.1835], ["In", 0.75, 0.0, 0.1835], ["In", 0.5, 0.75, 0.1835], ["In", 0.75, 0.5, 0.1835], ["As", 0.125, 0.125, 0.1376], ["As", 0.375, 0.375, 0.1376], ["As", 0.125, 0.625, 0.1376], ["As", 0.375, 0.875, 0.1376], ["As", 0.625, 0.125, 0.1376], ["As", 0.875, 0.375, 0.1376], ["As", 0.625, 0.625, 0.1376], ["As", 0.875, 0.875, 0.1376], ["In", 0.991, 0.0072, 0.092], ["In", 0.2499, 0.2561, 0.0889], ["In", 0.0034, 0.4939, 0.0918], ["In", 0.2458, 0.7518, 0.0936], ["In", 0.4931, 0.0101, 0.0927], ["In", 0.7547, 0.2471, 0.0885], ["In", 0.5006, 0.4943, 0.09], ["In", 0.763, 0.7408, 0.0944], ["As", 0.1235, 0.3821, 0.0415], ["As", 0.377, 0.1291, 0.0433], ["As", 0.1255, 0.8821, 0.0481], ["As", 0.3575, 0.6182, 0.0481], ["As", 0.6265, 0.3746, 0.0403], ["As", 0.86, 0.1059, 0.0414], ["As", 0.6352, 0.8783, 0.0572], ["As", 0.8725, 0.6158, 0.0438], ["In", 0.023, 0.2113, 0.0082], ["In", 0.2597, 0.9856, 0.9989], ["In", 0.0198, 0.7343, 0.0083], ["In", 0.2361, 0.5244, 0.9899], ["In", 0.5185, 0.2275, 0.9943], ["In", 0.7015, 0.968, 0.9921], ["In", 0.4981, 0.7572, 0.0203], ["In", 0.7211, 0.5255, 0.995], ["Ge", 0.2504, 0.4197, 0.5946], ["O", 0.2961, 0.9234, 0.5607], ["Be", 0.9384, 0.1226, 0.6782], ["O", 0.9922, 0.5447, 0.6456], ["O", 0.7681, 0.2186, 0.7588], ["Be", 0.0775, 0.1445, 0.7867], ["O", 0.1046, 0.8966, 0.5895], ["O", 0.5834, 0.0999, 0.7635], ["Ge", 0.784, 0.9405, 0.6485], ["O", 0.0796, 0.7611, 0.7486], ["Ge", 0.184, 0.3352, 0.788], ["O", 0.1941, 0.1403, 0.9044], ["O", 0.5948, 0.8633, 0.951], ["O", 0.0114, 0.2102, 0.9457], ["O", 0.4813, 0.2391, 0.6416], ["Be", 0.3952, 0.7575, 0.6262], ["O", 0.6001, 0.4643, 0.6304], ["Be", 0.4317, 0.8181, 0.7417], ["O", 0.4595, 0.2917, 0.9409], ["O", 0.4269, 0.7081, 0.5836], ["O", 0.8841, 0.1699, 0.635], ["N", 0.3599, 0.4136, 0.6371], ["Be", 0.2197, 0.8348, 0.5799], ["O", 0.895, 0.3606, 0.8432], ["Be", 0.301, 0.9492, 0.7365], ["N", 0.7753, 0.6015, 0.6881], ["O", 0.1574, 0.1156, 0.9851], ["Be", 0.0415, 0.7542, 0.7033], ["O", 0.6101, 0.0515, 0.4964], ["O", 0.2563, 0.7024, 0.8022], ["N", 0.1086, 0.4486, 0.7701], ["O", 0.7093, 0.1855, 0.8337], ["Be", 0.1124, 0.0225, 0.5952], ["O", 0.6453, 0.124, 0.9746], ["Be", 0.1292, 0.1584, 0.9431], ["O", 0.8726, 0.3786, 0.7577], ["Be", 0.3633, 0.2719, 0.6641], ["Be", 0.1116, 0.5075, 0.6486], ["Ge", 0.7091, 0.1163, 0.7877], ["Be", 0.6471, 0.9373, 0.5231], ["O", 0.9486, 0.2086, 0.7135], ["Ge", 0.5021, 0.3698, 0.6208], ["O", 0.632, 0.6994, 0.8234], ["O", 0.6908, 0.4838, 0.5582], ["Be", 0.6955, 0.8511, 0.9176], ["O", 0.8915, 0.9509, 0.8751], ["Be", 0.9337, 0.2455, 0.8343], ["Be", 0.3407, 0.9622, 0.5215], ["O", 0.7952, 0.9108, 0.9456], ["O", 0.5072, 0.4214, 0.4918], ["Be", 0.8039, 0.8672, 0.7843], ["O", 0.8984, 0.3612, 0.5809], ["Be", 0.9074, 0.9212, 0.7181], ["O", 0.9192, 0.9056, 0.7633], ["Be", 0.7662, 0.6198, 0.9072], ["O", 0.5985, 0.1309, 0.899], ["O", 0.9214, 0.5891, 0.8004], ["Be", 0.352, 0.1769, 0.5379], ["Ge", 0.2906, 0.1656, 0.7357], ["O", 0.9576, 0.6963, 0.8717], ["Be", 0.5243, 0.0619, 0.5346], ["Ge", 0.4694, 0.0456, 0.7859], ["Ge", 0.964, 0.4798, 0.7733], ["O", 0.3564, 0.1914, 0.5824], ["O", 0.6304, 0.5726, 0.7575], ["Ge", 0.2149, 0.7847, 0.7629], ["Ge", 0.5246, 0.6254, 0.8467], ["O", 0.1065, 0.7249, 0.6649], ["Be", 0.6518, 0.5404, 0.599], ["O", 0.4825, 0.0134, 0.8366], ["N", 0.3294, 0.3669, 0.7902], ["O", 0.133, 0.0753, 0.8217], ["O", 0.3984, 0.5156, 0.9534], ["N", 0.7212, 0.8193, 0.6701], ["O", 0.5581, 0.5807, 0.8963], ["Be", 0.6883, 0.148, 0.5831], ["O", 0.6671, 0.0055, 0.6255], ["O", 0.5658, 0.1221, 0.5726], ["O", 0.2802, 0.9054, 0.8474], ["O", 0.8161, 0.1191, 0.9211], ["O", 0.7536, 0.9871, 0.8011], ["O", 0.7419, 0.7727, 0.7551], ["O", 0.9639, 0.2651, 0.5087], ["Be", 0.1283, 0.6612, 0.5262], ["Be", 0.3131, 0.9711, 0.6065], ["O", 0.5139, 0.8237, 0.6348], ["Be", 0.7586, 0.3425, 0.7723], ["O", 0.683, 0.3534, 0.8868], ["Ge", 0.9782, 0.8345, 0.8692], ["O", 0.1808, 0.2998, 0.5883], ["Ge", 0.414, 0.3938, 0.8349], ["O", 0.6997, 0.2745, 0.5995], ["Ge", 0.8613, 0.3449, 0.5306], ["Ge", 0.4969, 0.6162, 0.9413], ["Be", 0.5972, 0.4672, 0.7857], ["Be", 0.9375, 0.6798, 0.551], ["Ge", 0.3589, 0.3858, 0.9298], ["O", 0.4227, 0.9078, 0.9953], ["Be", 0.6429, 0.6991, 0.775], ["Be", 0.229, 0.7486, 0.6537], ["O", 0.8548, 0.4678, 0.5022], ["O", 0.5803, 0.631, 0.9839], ["O", 0.22, 0.7036, 0.8882], ["O", 0.9577, 0.7129, 0.6008], ["O", 0.266, 0.8857, 0.9448], ["O", 0.285, 0.8352, 0.6258], ["Be", 0.5695, 0.0074, 0.8797], ["O", 0.4315, 0.0195, 0.6185], ["Ge", 0.6109, 0.2417, 0.8659], ["Ge", 0.6261, 0.7282, 0.6452], ["O", 0.3252, 0.6623, 0.6552], ["Ge", 0.2938, 0.759, 0.849], ["Be", 0.8305, 0.0169, 0.5345], ["O", 0.2096, 0.7118, 0.558], ["Be", 0.1976, 0.0989, 0.6633], ["Ge", 0.9683, 0.853, 0.5878], ["O", 0.2149, 0.0577, 0.6169], ["O", 0.5174, 0.3514, 0.5662], ["O", 0.0637, 0.8617, 0.8244], ["Be", 0.2481, 0.1986, 0.6086], ["Be", 0.1101, 0.4889, 0.7245], ["O", 0.6631, 0.6627, 0.602], ["N", 0.8898, 0.9543, 0.6112], ["O", 0.9788, 0.1787, 0.871], ["O", 0.2816, 0.0463, 0.7064], ["Ge", 0.8836, 0.5131, 0.68], ["Be", 0.8375, 0.9928, 0.9149], ["Ge", 0.547, 0.9433, 0.6035], ["Be", 0.7764, 0.935, 0.8472], ["O", 0.7905, 0.5512, 0.9433], ["O", 0.3089, 0.805, 0.7234], ["O", 0.9369, 0.0372, 0.508], ["O", 0.0257, 0.1044, 0.5763], ["O", 0.4502, 0.9592, 0.9024], ["Ge", 0.4498, 0.8734, 0.9445], ["Ge", 0.1752, 0.7832, 0.9294], ["O", 0.8549, 0.0082, 0.69], ["Be", 0.8994, 0.6168, 0.8441], ["O", 0.7251, 0.2944, 0.5213], ["O", 0.0765, 0.0976, 0.6792], ["O", 0.1504, 0.2939, 0.8373], ["Be", 0.6928, 0.1323, 0.9317], ["Be", 0.0215, 0.6656, 0.635], ["O", 0.554, 0.3707, 0.7575], ["O", 0.3583, 0.1328, 0.7807], ["Be", 0.0117, 0.8414, 0.7814], ["Be", 0.9271, 0.1783, 0.9143], ["O", 0.9858, 0.5292, 0.7204], ["Be", 0.4604, 0.1458, 0.6047], ["N", 0.5418, 0.9002, 0.5503], ["Ge", 0.5237, 0.6052, 0.7244], ["O", 0.8169, 0.6799, 0.533], ["O", 0.9261, 0.8018, 0.6984], ["Be", 0.1702, 0.9503, 0.8191], ["O", 0.413, 0.7322, 0.9416], ["Be", 0.8996, 0.2429, 0.7535], ["Ge", 0.3351, 0.638, 0.5515], ["O", 0.9667, 0.1995, 0.7926], ["O", 0.4239, 0.9365, 0.7557], ["O", 0.059, 0.8566, 0.914], ["Be", 0.6544, 0.3523, 0.5588], ["O", 0.7962, 0.5587, 0.8649], ["O", 0.5137, 0.7324, 0.7514], ["O", 0.2085, 0.9272, 0.7726], ["O", 0.371, 0.2764, 0.7138], ["N", 0.4977, 0.5064, 0.8185], ["Ge", 0.0272, 0.1419, 0.5249], ["N", 0.4051, 0.5151, 0.719], ["O", 0.1736, 0.529, 0.6111], ["O", 0.4326, 0.7362, 0.854], ["O", 0.1674, 0.648, 0.4829], ["O", 0.7233, 0.7361, 0.8977], ["O", 0.1433, 0.6812, 0.9674], ["O", 0.4045, 0.0749, 0.5177], ["Ge", 0.7717, 0.4217, 0.8524], ["N", 0.1564, 0.2117, 0.7519], ["Be", 0.8987, 0.0876, 0.597], ["O", 0.1851, 0.4928, 0.6873], ["O", 0.801, 0.1088, 0.5642], ["Ge", 0.7946, 0.7341, 0.7067], ["Be", 0.0687, 0.1846, 0.7128], ["Ge", 0.4187, 0.3846, 0.7469], ["O", 0.0212, 0.6002, 0.5316], ["O", 0.4065, 0.7056, 0.512], ["O", 0.6747, 0.9355, 0.8781], ["Be", 0.8439, 0.8117, 0.515], ["O", 0.5431, 0.6458, 0.6753], ["O", 0.9595, 0.8142, 0.5371], ["O", 0.2566, 0.2138, 0.6567], ["O", 0.4871, 0.2695, 0.8431], ["Ge", 0.3271, 0.5264, 0.6725], ["O", 0.3371, 0.2815, 0.5112], ["Be", 0.3885, 0.9621, 0.8623], ["Ge", 0.1221, 0.1704, 0.8623], ["O", 0.234, 0.384, 0.9546], ["O", 0.8403, 0.3827, 0.6641], ["Ge", 0.8303, 0.2992, 0.6221], ["Ge", 0.743, 0.5653, 0.5169], ["Be", 0.4712, 0.7836, 0.5462], ["O", 0.3496, 0.904, 0.48], ["O", 0.3398, 0.4181, 0.879], ["O", 0.1533, 0.134, 0.5018], ["O", 0.7037, 0.4122, 0.8055], ["N", 0.6577, 0.6194, 0.4785], ["Ge", 0.4174, 0.393, 0.5282], ["N", 0.3237, 0.4891, 0.5518], ["O", 0.7655, 0.9122, 0.5267], ["Be", 0.7207, 0.7527, 0.8517], ["O", 0.8089, 0.8159, 0.8281], ["O", 0.8674, 0.8187, 0.4683]]}, "definitions": "The barrier for holes is the channel's valence edge less the insulator's, and that for electrons is the insulator's conduction edge less the channel's. By our own rule, the glass's valence edge passes over one filled level for every 20 anions, which in oxides usually puts it 0.2 to 0.7 eV under the highest, and with nitrogen can put it further. Its conduction edge passes over up to as many empty levels that are spread over fewer than ten atoms.", "run_times": ["r²SCAN and HSE06 on the channel's crystal in our DFT code (8 atoms): 52 s on 16 vCPUs (AMD EPYC).", "melt, quench and vibrations of the glass with PET-MAD, 6 runs (133 atoms): 1,301 to 3,089 s each on 4 vCPUs (AMD EPYC, Intel Xeon).", "r²SCAN relaxation of the glass in our DFT code, 6 runs (133 atoms): 210 to 521 s each on 16 vCPUs (AMD EPYC, Intel Xeon).", "levels of the glass in our DFT code, once with HSE06 and twice with dielectric-dependent PBE0, 6 runs (133 atoms): 269 to 486 s each on 16 vCPUs (AMD EPYC, Intel Xeon).", "melt and quench of the insulator on the channel with PET-MAD, 10 runs (298 atoms): 1,606 to 2,785 s each on 16 vCPUs (AMD EPYC).", "r²SCAN relaxation of the stack in our DFT code, 10 runs (298 atoms): 265 to 815 s each on 16 vCPUs (AMD EPYC, Intel Xeon)."]}